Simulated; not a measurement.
{"formula": "ZnSc5Se4", "space_group": "I4/m", "property": "relaxed structure and formation energy", "method": {"name": "r²SCAN", "program": "dft", "known_error": "On compounds other than oxides and halides in our tests, it missed measured formation enthalpies by 0.06 eV per atom and volumes by 1.6% on average. Its competing phases and elements may have used any of our builds. Put on one zero, their energies agreed within 0.13 meV per atom in nine of ten, but about one magnetic run in fifty ended in another state."}, "notes": ["A learned potential took the relaxation's first steps, and DFT finished it. No distortion of lower symmetry was looked for, except any that an order of spins or orbitals brings, so the crystal may be unstable against one.", "The hull is built from a list of measured and predicted phases of these elements, in the same method. Most of those were relaxed by a learned potential and then loosely by DFT, which in a few left the potential's cell as it was.", "In our tests the cohesive energies of 22 transition metals missed by 0.4 eV per atom on average, and a compound carries its elements' errors in proportion.", "The states at the Fermi level are averaged over about 0.1 eV.", "A label such as Sc1 counts that element's sites, in the structure's order.", "Our list of phases has no other structure of this formula, so none was compared."], "structure": {"cell": {"a": 8.644, "c": 5.466}, "sites": [["Zn", "2a", 0, 0, 0], ["Sc", "2b", 0, 0, 0.5], ["Sc", "8h", 0.0967, 0.2912, 0], ["Se", "8h", 0.1975, 0.5969, 0]], "relaxed_in": "r²SCAN", "before_relaxation": {"source": "a calculated one from the Alexandria database", "space_group": "I4/m", "cell": {"a": 8.658, "c": 5.483}, "sites": [["Zn", "2a", 0, 0, 0], ["Sc", "2b", 0, 0, 0.5], ["Sc", "8h", 0.0981, 0.2951, 0], ["Se", "8h", 0.1982, 0.5977, 0]]}}, "values": {"formation_energy_eV_per_atom": -1.526, "energy_above_hull_meV_per_atom": 23, "cohesive_energy_eV_per_atom": 4.7, "band_gap_eV": 0.0, "states_at_fermi_level_per_eV_per_atom": 0.33, "unenhanced_sommerfeld_coefficient_mJ_per_K2_per_mol_of_atoms": 0.78, "density_g_per_cm3": 4.93, "volume_Å3_per_atom": 20.42, "magnetic_order": "none", "dimensions_of_bonding": 3, "is_polar": false, "nearest_neighbours_Å": {"Zn–Sc": 2.65, "Sc–Se": 2.72}, "neighbours": {"Zn": "6 Sc (4 at 2.65 and 2 at 2.73 Å) [octahedron]", "Sc1": "2 Zn at 2.73 Å and 4 Se at 2.75 Å", "Sc2": "1 Zn at 2.65 Å and 5 Se at 2.72 to 2.78 Å", "Se": "6 Sc at 2.72 to 2.78 Å"}, "shortest_distances_of_other_pairs_Å": {"Sc–Sc": 3.75}, "lowest_mixture_of_other_formulas": [{"formula": "ScSe", "space_group": "P6_3/mmc", "share_of_atoms": 0.8, "formation_energy_eV_per_atom": -1.836, "structure_is_by_analogy": true}, {"formula": "ScZn", "space_group": "Pm-3m", "share_of_atoms": 0.2, "formation_energy_eV_per_atom": -0.407, "structure_is_from": "the Materials Project"}], "energy_above_that_mixture_meV_per_atom": 23}, "notes_on_the_results": {"notes": ["Through its 4 Se, Sc1 shares edges with 4 Sc, and corners with 12 Sc (Sc–Se–Sc 88 to 177°). Through its 5 Se, Sc2 shares edges with 8 Sc, and corners with 9 Sc (Sc–Se–Sc 86 to 179°). That count leaves out Zn.", "The formation energy is relative to hcp Zn, hcp Sc (ferromagnetic in r²SCAN, unlike the real metal; the moments lower that metal by about 40 meV per Sc atom) and trigonal Se.", "The ScSe in the mixture lies 33 meV per atom below a measured form, which is in space group Fm-3m (COD 1537916).", "No lower state came from starting with parallel spins."]}, "run_times": {"relaxation_and_ground_state": ["The learned potential PET-MAD, first guess at the structure, which DFT may not use (10 atoms): 9 s on 4 vCPUs (AMD EPYC).", "r²SCAN single point, 5 runs (10 atoms): from 10 s (160 k-points, light settings) to 23 s (500 k-points) on 4 vCPUs (AMD EPYC), summing to 75 s.", "r²SCAN relaxation (10 atoms, 180 k-points, 5 steps): 11 s on 16 vCPUs (AMD EPYC).", "r²SCAN single point with band energies (10 atoms, 256 k-points, bands at 191 k-points): 11 s on 16 vCPUs (AMD EPYC).", "Together these used 11 vCPU-minutes."]}}